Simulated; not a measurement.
{"formula": "PbVO3Cl", "space_group": "Pnma", "property": "lattice thermal conductivity", "of": {"temperature_K": 600}, "method": {"name": "the phonons' Boltzmann equation with three-phonon, four-phonon and isotope scattering, and wave-like tunnelling between branches, on forces from r²SCAN+rVV10", "program": "The DFT code, phono3py 4.13 and FourPhonon 1.3, with our own scripts for the force constants", "known_error": "In our tests near 300 K, some in PBEsol, crystals that were too anharmonic for this method or had imaginary modes came out at 0.3 to 4 times the measured value."}, "notes": ["Wavevectors q are in the reciprocal axes of the conventional cell.", "The vibrations are calculated without spin–orbit coupling, which can shift them with such heavy atoms.", "The remaining notes are on the crystal's structure and ground state.", "In our tests on thirteen oxides of pentavalent V, the gap in r²SCAN was from 13% narrower than the measured one to 30% wider, and more often wider."], "caution": "Some of these results are doubtful; see the notes after them.", "values": {"conductivity_W_per_m_K": null}, "structure": {"cell": {"a": 10.026, "b": 5.247, "c": 7.093}, "sites": [["Pb", "4c", 0.1743, 0.25, 0.1051], ["V", "4c", 0.0287, 0.25, 0.5684], ["O", "4c", 0.1405, 0.25, 0.7313], ["O", "8d", 0.0894, 0.0061, 0.3875], ["Cl", "4c", 0.3951, 0.25, 0.4461]], "relaxed_in": "r²SCAN+rVV10", "starting_structure": "a calculated one from the Materials Project"}, "ground_state": {"method": "r²SCAN+rVV10", "program": "dft", "energy_above_hull_meV_per_atom": 0, "magnetic_order": "none"}, "notes_on_the_results": {"notes": ["The conductivity isn't settled, since at 600 K the calculated widths of its phonons are on average 9.9% of their frequencies, and we trust this perturbation theory only up to 8%. The fitted force constants give no imaginary phonon.", "Much of the heat would pass by tunnelling between modes, which this method overestimates in a crystal of weakly bound layers, chains or molecules. The solution itself came to 1.24 W/(m K), as a mean over directions. That and the figures below may be far off, and count as no values. In our tests, crystals that were too anharmonic mostly came out at 0.4 to 0.9 times their measured conductivities, but CuI at 4 times. The force constants were fitted to the forces in 58 randomly displaced supercells, with Born charges found by perturbation theory with r²SCAN.", "By direction, the solution came to 0.53 W/(m K) along a, 2.63 along b and 0.57 along c. The lowest isn't settled, since much of it is tunnelling between modes, which this method overestimates across weakly bound layers or chains.", "The heat capacity is 2.48 MJ/(m³ K). In displacements as large as classical thermal motion's, the cubic forces are 20% of the harmonic ones. The strongest bonds set that figure, which says little of a loosely held atom. Over all the modes, most of which carry little heat, the phonons' widths are on average 9.9% of their frequencies. Four-phonon collisions make 20% of the scattering of those that carry the heat.", "Half of the heat is carried by phonons below 279 cm⁻¹, and nine tenths below 564, in a spectrum that reaches 1007 and whose widest gap runs from 764 to 965. Half is carried by free paths of over 1.4 nm, in modes that hold 4.2% of the heat capacity. Half is carried by phonons that are faster than 2.7 km/s, and half by those that live longer than 0.39 ps. These medians follow whichever modes still carry the heat, so more scattering can raise them.", "By frequency, in steps of 100 cm⁻¹ from zero, the shares of the heat are 33, 7, 20, 20, 6, 6 and 6%, with 2% above 700. By branch, counted from the lowest at each wavevector, the first 6 carry 10, 9, 3, 5, 1 and 0%, and the other 66 together 72%.", "These are the 8 modes with the largest shares of the heat on this mesh of 225 wavevectors, each with its number of equivalent wavevectors, its frequency, speed and lifetime, and their joint share: branch 2 at q = (0, 1/9, 0), ×2, 17 cm⁻¹, 2.2 km/s, 20 ps, 1.8%; branch 2 at q = (1/5, 1/9, 0), ×4, 22 cm⁻¹, 2.6 km/s, 7.8 ps, 1.7%; branch 4 at q = (1/5, 0, 0), ×2, 23 cm⁻¹, 3.2 km/s, 8.2 ps, 1.4%; branch 1 at q = (1/5, 1/9, 1/5), ×8, 25 cm⁻¹, 1.8 km/s, 5.8 ps, 1.4%; branch 2 at q = (0, 0, 1/5), ×2, 21 cm⁻¹, 1.9 km/s, 13 ps, 1.3%; branch 2 at q = (1/5, 0, 1/5), ×4, 23 cm⁻¹, 2.0 km/s, 7.0 ps, 1.2%; branch 1 at q = (1/5, 0, 1/5), ×4, 21 cm⁻¹, 1.8 km/s, 8.2 ps, 1.1%; branch 4 at q = (0, 1/9, 0), ×2, 32 cm⁻¹, 3.0 km/s, 5.4 ps, 0.9%. The modes nearest Γ also stand for the longer waves that the mesh misses, so their shares, and those of the lowest frequencies, depend on the mesh. The four-phonon rates are sampled at random, so the lifetime and share of a mode that is scattered mostly that way can be far off.", "It would be 20% higher without four-phonon scattering, 1% higher with one isotope of each element, and 1% lower by relaxation times, which treat every collision as resisting the flow. Tunnelling between modes gives 32% of it, or 0.40 W/(m K), which is left out of the shares of the heat above. Our own correction for the longest sound waves, which phono3py's mesh samples poorly, gives 4% of the conductivity. In grains of 100 nm, whose walls scatter every phonon, it is 1.20 W/(m K), or 97% as much. That includes 0.40 W/(m K) of tunnelling, which was calculated again with the walls' scattering added to the modes' widths. Of the heat in those grains, tunnelling aside, half is carried below 280 cm⁻¹ and nine tenths below 565, and the lowest three branches carry 19%. Tunnelling isn't calculated again for the mean values without four-phonon scattering and with one isotope of each element, but is held at 0.40 W/(m K).", "By the fitted force constants, the lowest optical mode at Γ is 18 cm⁻¹, moving the atoms mostly along b, with 70% of its kinetic energy on Pb, 11% on O and 11% on V; and the lowest mode of the waves that double the cell, at q = (1/2, 0, 0), is 13 cm⁻¹, moving the atoms mostly along b, with 68% of its kinetic energy on Pb, 12% on O and 12% on V. Under 40 cm⁻¹ the fit can be off by tens of cm⁻¹, and can hide a weak instability. A mode can be low because its atoms are heavy, so these shares needn't show which atom is held most loosely.", "At 600 K its phonons are strongly damped. Heat then also shifts their frequencies, which is left out, and can change the value by a third or more.", "A separate calculation of its harmonic spectrum, by frozen waves, found no imaginary mode at its own wavevectors."]}, "run_times": {"this_property": ["Drawing of randomly displaced supercells: 2 s on 4 vCPUs (Intel Xeon).", "r²SCAN+rVV10 single point, 62 runs: from 6 s (72 atoms, 3 k-points) to 45 s (120 atoms, 6 k-points) on 16 vCPUs, summing to 18 min.", "r²SCAN DFPT permittivity and Born charges with their ground state (24 atoms, 54 k-points, further k-points of its own for the field's response): 15 s on 16 vCPUs (Intel Xeon).", "phono3py and FourPhonon, phonon Boltzmann transport with three-phonon scattering and randomly sampled four-phonon processes, after a fit of force constants to given forces (24 atoms, 225 three-phonon q-points): 5.1 min on 16 vCPUs (AMD EPYC).", "Together these used 6.2 vCPU-hours."]}}